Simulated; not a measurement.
{"formula": "TbNi10Si2", "space_group": "P4/nmm", "property": "electric field gradients and quadrupole couplings", "method": {"name": "r²SCAN", "program": "our DFT code", "known_error": "In our tests on 74 crystals, none a known magnet or with a U, 83 quadrupole couplings lay typically 10% from the measured ones, but small ones can be far off, and in four salts with nearly degenerate d orbitals Fe's Mössbauer splittings were mostly 1.6 to 3 times too large."}, "notes": ["The gradients are for atoms at rest. Vzz is the tensor's principal value of largest size. A coupling is the size of eQVzz/h, for the isotope's tabulated quadrupole moment Q (Stone, IAEA, INDC(NDS)-0833, 2021). A site's number counts its element's sites in the structure's order.", "The gradients are those of the magnetic state, whose order, uneven filling of the orbitals or slight distortion can give a site a gradient or an asymmetry that the structure's symmetry forbids. Where it makes a site's atoms differ, the largest is given. An NQR line leaves out the hyperfine field of that order, which would split it.", "In our tests on five metals of lanthanides with 4f in the core, each relaxed in both codes, our DFT code's and VASP's gradients at atoms other than the lanthanide and Pt differed by up to a quarter, and small ones and their asymmetries by more.", "Any hyperfine field from the 4f moments of Tb is left out.", "The remaining notes are on the crystal's structure and ground state.", "Tb is calculated as trivalent, with its 4f electrons held in the core, so their moment and levels are left out. Its PAW file is pslibrary's, regenerated with an added f projector that was set by agreement with VASP."], "caution": "Some of these results are doubtful; see the notes after them.", "values": {"sites": {"Tb": {"Vzz_1e21_V_per_m2": null}, "Ni1": {"Vzz_1e21_V_per_m2": 2.49, "asymmetry": 0.13, "Vzz_axis": "at 30° to its shortest bond (to Si)", "isotope": "61Ni", "quadrupole_coupling_size_MHz": 9.75, "highest_NQR_line_MHz": 4.89}, "Ni2": {"Vzz_1e21_V_per_m2": 0.84, "asymmetry": 0.87, "Vzz_axis": "at 86° to its shortest bond (to Si)", "isotope": "61Ni", "quadrupole_coupling_size_MHz": 3.29, "highest_NQR_line_MHz": 1.84}, "Ni3": {"Vzz_1e21_V_per_m2": -1.54, "asymmetry": 0.16, "Vzz_axis": "at 78° to its shortest bond (to Ni)", "isotope": "61Ni", "quadrupole_coupling_size_MHz": 6.02, "highest_NQR_line_MHz": 3.02}, "Si": {"Vzz_1e21_V_per_m2": -3.03, "asymmetry": 0.52}}}, "structure": {"origin_choice": 2, "cell": {"a": 8.097, "c": 4.635}, "sites": [["Tb", "2c", 0.25, 0.25, 0.2194], ["Ni", "4d", 0, 0, 0], ["Ni", "8i", 0.25, 0.0245, 0.7285], ["Ni", "8i", 0.25, 0.6035, 0.2378], ["Si", "4e", 0, 0, 0.5]], "relaxed_in": "r²SCAN", "starting_structure": "a measured one from the Crystallography Open Database"}, "ground_state": {"method": "r²SCAN", "program": "our DFT code", "energy_above_hull_meV_per_atom": 16, "magnetic_order_without_4f_moments": "ferromagnetic", "kind_of_order_is_decided_in_this_method": false}, "notes_on_the_results": {"notes": ["In 10²¹ V/m², Vzz comes out as −0.79 (asymmetry 0.00) at Tb. That isn't given as a value, since the 4f electrons are frozen as a round shell, which leaves out their own gradient.", "At Ni2, a coarser mesh of k-points changes the gradient by 8%.", "At Ni3, a coarser mesh of k-points changes the gradient by 6%.", "By Löwdin's projections, Ni1's d orbitals hold 8.87 electrons, and dxy + dx²−y² − (dxz + dyz)/2 − dz² is +0.02, with z along the axis of Vzz; Ni2's d orbitals hold 8.89 electrons, and dxy + dx²−y² − (dxz + dyz)/2 − dz² is −0.04, with z along the axis of Vzz; Ni3's d orbitals hold 8.88 electrons, and dxy + dx²−y² − (dxz + dyz)/2 − dz² is −0.04, with z along the axis of Vzz. These counts move charge from anions to cations, so they compare only between sites with like neighbours, and to about 0.03 electron. A positive imbalance makes Vzz more positive, but uneven p orbitals, which aren't counted, often outweigh it.", "The gradient at Ni1, Ni2 and Ni3 is less sure than the known error says. In our repeats of gradients over 0.3 × 10²¹ V/m² that passed our other checks, our DFT code's and VASP's sizes differed by over a quarter at 17 of 48 sites of Ni and 12 of 44 of Ir, against 4% of all others.", "At Si, a coarser mesh of k-points may change the gradient by up to a quarter, or by 0.04 × 10²¹ V/m² where it is small.", "Where the asymmetry is near 1, Vzz's sign and axis say little.", "The remaining notes are on the crystal's structure and ground state.", "The magnetic order is undecided, since the lowest states are too close to rank with confidence. DFT often gives a metal weak moments, outside its 4f shells, that the real one lacks, so this one's may not be real. In the real crystal, ordered 4f spins can induce such weak moments, and set their order."]}, "run_times": {"this_property": ["Our DFT code, r²SCAN single point with electric field gradients, 2 runs (26 atoms, spin-polarised): 1.7 min (225 k-points) and 3.2 min (350 k-points) on 16 vCPUs (AMD EPYC).", "Our DFT code, r²SCAN single point (26 atoms, 288 k-points, spin-polarised): 2.4 min on 16 vCPUs (AMD EPYC).", "Together these used 1.9 vCPU-hours."]}}